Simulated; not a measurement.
{"property": "core-level binding energies and their shifts (XPS)", "surface": "amorphous Al₂O₃ with 7.2 OH per nm²", "species": "SiMe3(NMe2) ((dimethylamino)trimethylsilane), adsorbed whole. Its N is bonded to 1 Al of the surface.", "structure_from": "r²SCAN+rVV10 in our DFT code relaxed it, after a search with a learned potential. It's the lowest structure found in which the adsorbate stays whole, and its reactions, which may lead lower, weren't searched for. In that functional it lies at -1.18 eV from the clean slab and the free adsorbate.", "series": ["Core levels after adsorption of trimethylsilyl compounds, Me3SiX, on amorphous Al₂O₃ with 7.2 OH per nm², changing the group X", "Core levels after adsorption of SiMe3(NMe2) on hydroxylated amorphous oxides, changing the oxide", "Core levels after adsorption of SiMe3(NMe2) on hydroxylated Al₂O₃, changing its form and face", "Core levels after adsorption of SiMe3(NMe2) on amorphous Al₂O₃, changing how the surface is ended"], "slab": "The slab was cut from a glass that the learned potential PET-MAD-S 1.6 quenched from the melt, and that r²SCAN+rVV10 relaxed to zero stress. Its lower part is held, and carries three split water molecules. That potential placed the water, and annealed the slab, and r²SCAN+rVV10 then chose among several forms. Here its cell has 36 Al, 61 O, 29 H, Si, 5 C and N in all, on 1.11 nm², which makes 0.90 of the added species per nm². This is one patch of 1.1 nm² of one glass, whose sites differ from each other and from other patches'. The clean face is metastable, as a rearranged form of a slab of 111 atoms lies about 1.0 eV lower in r²SCAN+rVV10.", "definition": "A binding energy is the energy that takes one electron out of that atom's core shell, with the other electrons relaxed and the nuclei held, as in the main line of an X-ray photoelectron spectrum (XPS). It counts from the clean face's vacuum level, with the substrate's own lines held where they are on the clean face, as spectra are aligned in practice. A measured spectrum counts from the sample's Fermi level, and so lies several eV lower, so it's the distances between the lines here, the substrate's included, that compare with one. A shift is this line less the other, so that a positive one is a higher binding energy. Its initial-state part is the change in the depth of the shell's Kohn–Sham level without a hole, and its final-state part is the rest, which is negative where the hole is better screened. Satellites, multiplets and vibrations are left out.", "method": "Plane-wave PAW DFT in VASP 6.6.1, in r²SCAN, HSE06 and PBEsol, all on that one structure, with a cutoff of 450 eV, real-space projectors, Gaussian smearing of 0.05 eV, the Γ point, and the Coulomb kernel cut off across the vacuum. The PAW files are Al_GW, O, H, Si_GW, C and N_GW. Each energy is the difference of two self-consistent total energies, with and without the hole (ΔSCF). The hole is spherical and has no spin, and the rest of the core is frozen. The runs have no spin. The electron leaves the slab. Our own classical correction turns the thin slab, with a hole in every cell, into a thick solid with one hole. It treats the hole as a charge in a layered dielectric (after Komsa and Pasquarello, Phys. Rev. Lett. 110, 095505, 2013), whose permittivity is the slab's own answer to a field in r²SCAN. With a hole the bands' fillings are held, with few or no empty bands, so VASP's warnings of too few bands and of their order are expected. The energy is minimised until a step gains under 3 meV, or for at most 16 steps (twice, if those still gain over 30), in PBEsol from the ground state's orbitals, and then in each other functional from the last one's. That aims at the state which grows out of the ground state, though where the hole pulls an empty level down, electrons can drift into it. Charges are Bader's, from critic2, and count the hole's own. They're only a rough guide to a shift, since a hole makes its atom's basin swell, and the border between two atoms of one element moves easily. So a species' gain of Bader electrons overstates what the hole draws from the slab, most of all where its atom is bonded to the surface. A bond here is a distance within about 0.4 Å of the sum of two covalent radii.", "scale": "The calculation gives only differences, so each functional is made to match one measured line of each element, which no shift depends on: Si 2p3/2 at 107.1 eV in SiH4 gas (our estimate from the 107.3 eV that Ozaki et al., 2016 give for Si 2p, which we take for the doublet's centre); N 1s at 405.52 eV in NH3 gas (as given by Jana and Herbert, 2023); C 1s at 290.84 eV in CH4 gas (as given by Wang and Chong, 2025); Al 2p3/2 at 72.7 eV from the Fermi level in aluminium (as given by Preobrajenski et al., 2021), with HSE06 made to match r²SCAN on AlCl3 gas instead; O 1s at 539.9 eV in H2O gas (as given by Ozaki et al., 2016). ", "known_errors": "Our lab check was on OH, water and small molecules on oxides, half of them on TiO₂. r²SCAN missed 14 measured shifts between two lines of one element in one sample by 0.30 eV on average, or 11% of their mean size (HSE06 by 0.31 eV and PBEsol by 0.29 eV), and by 1.1 at most, and had the right sign in 14 of the 14 of 0.2 eV or more. It missed 4 distances between lines of unlike elements by 0.34 eV on average, or 0.16% (HSE06 by 0.26 eV and PBEsol by 0.53 eV), and by 0.5 at most. That met our own marks. It had no case like this one, with such a species on this sort of substrate, so these values' errors may be larger. The scale of Al is set in a metallic crystal, and carries over to other materials less well. On such scales r²SCAN's binding energies of gases were off from measurements by -0.1 to +0.1 eV for Sn, -1.2 to -0.3 eV for Ti, -1.1 to -0.3 eV for Cr, +0.3 to +0.4 eV for Fe and +0.2 to +0.9 eV for Co (at most 0.3%), and no other element was tested. A distance between such a line and another element's has that error too, and shifts between like compounds should be surer. On the molecules by which we chose the PAW files, r²SCAN's shifts differed on average from those of all-electron PySCF, whose whole core relaxes, by 0.18 eV for Si (7%; 6 molecules; 0.11 eV in the final-state part alone), 0.04 eV for N (1%; 8 molecules; 0.02 eV in the final-state part alone), 0.05 eV for C (1%; 10 molecules; 0.03 eV in the final-state part alone), 0.15 eV for Al (6%; 6 molecules; 0.09 eV in the final-state part alone) and 0.03 eV for O (2%; 8 molecules; 0.05 eV in the final-state part alone). In tests on a few insulators and semiconductors, a line moved by 0.03 eV on average and 0.16 at most with the holes twice as far apart, at the same coverage (21 holes, in PBEsol); by 0.03 eV on average and 0.10 at most with a thicker slab (9 holes, in PBEsol); by 0.01 eV on average and 0.08 at most with a finer k-mesh (15 holes, in PBEsol); by 0.03 eV on average and 0.13 at most with a cutoff of 600 eV and exact projectors (9 holes, in r²SCAN). Between our thin slabs of one compound, the distance of the substrate's own lines from each other varies by up to about 0.4 eV (0.7 in SrTiO₃). No shift of a surface species from a free molecule was checked against measurements, and such a one also has the error of the face's vacuum level. The lines are for this coverage, and include the field of the species in the other cells. In three PBEsol tests outside metals, a quarter of the coverage moved a line by 0.14 to 0.37 eV, or 14 to 27% of the species' change to the vacuum level. A line also depends on its structure: bonds 0.02 Å shorter moved one molecule's Hf 4f by 0.22 eV.", "substrate": {"about": "Its own lines are of a hole on one atom near the clean slab's middle, which is only 5 Å under its outermost atoms, moved by their initial-state shifts to the mean of that element's atoms there.", "binding_energy_eV": {"Al 2p3/2": {"r²SCAN": 79.2, "HSE06": 79.16, "PBEsol": 78.93}, "O 1s": {"r²SCAN": 536.03, "HSE06": 535.99, "PBEsol": 536.04}}, "standard_deviation_of_those_atoms'_levels_in_r²SCAN_eV": {"Al": 0.38, "O": 0.44}, "electronic_permittivity_in_the_slab's_middle_in_r²SCAN": 2.8, "change_of_the_vacuum_level_from_the_clean_face's_in_r²SCAN_eV": -0.76}, "lines": [{"line": "Si 2p3/2", "atom": "Si1", "which_is": "Si in SiMe3(NMe2), bonded to N and 3 C", "atoms_like_it_with_itself": 1, "bond_lengths_ang": {"N": [1.84], "C": [1.85, 1.86, 1.87]}, "height_over_the_clean_face's_outermost_heavy_atom_ang": 1.6, "binding_energy_eV": {"r²SCAN": 106.32, "HSE06": 106.37, "PBEsol": 106.25}, "shifts": [{"from": "free SiMe3(NMe2)'s Si bonded to N and 3 C", "eV": {"r²SCAN": 0.46, "HSE06": 0.5, "PBEsol": 0.39}, "initial-state_part_in_r²SCAN_eV": 1.24, "final-state_part_in_r²SCAN_eV": -0.78}], "in_r²SCAN": {"bader_charge_without_and_with_the_hole_e": [2.84, 1.97], "species'_gain_of_bader_electrons_with_the_hole": 0.09, "correction_for_the_hole's_images_already_included_eV": 3.25}}, {"line": "N 1s", "atom": "N2", "which_is": "N in SiMe3(NMe2), bonded to 2 C and Si, and to Al of the surface", "atoms_like_it_with_itself": 1, "bond_lengths_ang": {"C": [1.49, 1.49], "Si": [1.84], "surface Al": [2.12]}, "height_over_the_clean_face's_outermost_heavy_atom_ang": 0.2, "binding_energy_eV": {"r²SCAN": 404.9, "HSE06": 405.0, "PBEsol": 404.97}, "shifts": [{"from": "free SiMe3(NMe2)'s N bonded to 2 C and Si", "eV": {"r²SCAN": 1.17, "HSE06": 1.23, "PBEsol": 1.08}, "initial-state_part_in_r²SCAN_eV": 2.26, "final-state_part_in_r²SCAN_eV": -1.09}], "in_r²SCAN": {"bader_charge_without_and_with_the_hole_e": [-1.53, -1.33], "species'_gain_of_bader_electrons_with_the_hole": 0.12, "correction_for_the_hole's_images_already_included_eV": 3.1}}, {"line": "C 1s", "atom": "C3", "which_is": "C in SiMe3(NMe2), bonded to 3 H and N", "atoms_like_it_with_itself": 2, "bond_lengths_ang": {"H": [1.09, 1.09, 1.1], "N": [1.49]}, "height_over_the_clean_face's_outermost_heavy_atom_ang": 0.4, "binding_energy_eV": {"r²SCAN": 291.2, "HSE06": 291.26, "PBEsol": 291.1}, "shifts": [{"from": "free SiMe3(NMe2)'s C bonded to 3 H and N", "eV": {"r²SCAN": 0.04, "HSE06": 0.08, "PBEsol": -0.04}, "initial-state_part_in_r²SCAN_eV": 1.06, "final-state_part_in_r²SCAN_eV": -1.02}], "in_r²SCAN": {"bader_charge_without_and_with_the_hole_e": [0.29, -0.81], "species'_gain_of_bader_electrons_with_the_hole": 0.09, "correction_for_the_hole's_images_already_included_eV": 3.09}}, {"line": "C 1s", "atom": "C4", "which_is": "C in SiMe3(NMe2), bonded to 3 H and Si", "atoms_like_it_with_itself": 3, "bond_lengths_ang": {"H": [1.09, 1.09, 1.09], "Si": [1.86]}, "height_over_the_clean_face's_outermost_heavy_atom_ang": 1.9, "binding_energy_eV": {"r²SCAN": 289.7, "HSE06": 289.75, "PBEsol": 289.69}, "shifts": [{"from": "free SiMe3(NMe2)'s C bonded to 3 H and Si", "eV": {"r²SCAN": 0.03, "HSE06": 0.06, "PBEsol": -0.05}, "initial-state_part_in_r²SCAN_eV": 0.8, "final-state_part_in_r²SCAN_eV": -0.77}], "in_r²SCAN": {"bader_charge_without_and_with_the_hole_e": [-0.79, -1.41], "species'_gain_of_bader_electrons_with_the_hole": 0.08, "range_of_the_like_atoms'_initial-state_shifts_from_this_one_eV": [-0.27, 0.17], "correction_for_the_hole's_images_already_included_eV": 3.26}}, {"line": "Al 2p3/2", "atom": "Al5", "which_is": "surface Al bonded to 4 O, and to N of the species", "atoms_like_it_with_itself": 1, "bond_lengths_ang": {"O": [1.83, 1.86, 1.89, 1.98], "species N": [2.12]}, "height_over_the_clean_face's_outermost_heavy_atom_ang": -1.7, "binding_energy_eV": {"r²SCAN": 79.91, "HSE06": 79.89, "PBEsol": 79.6}, "shifts": [{"from": "the substrate's own line", "eV": {"r²SCAN": 0.71, "HSE06": 0.74, "PBEsol": 0.66}, "initial-state_part_in_r²SCAN_eV": 0.73, "final-state_part_in_r²SCAN_eV": -0.02}], "in_r²SCAN": {"bader_charge_without_and_with_the_hole_e": [2.51, 2.88], "correction_for_the_hole's_images_already_included_eV": 2.87}}], "agreement_of_the_functionals": {"shifts_whose_sign_they_agree_on": 3, "shifts_whose_sign_they_disagree_on": 0, "other_shifts_within_0.1_eV_of_zero_in_one_or_more": 2, "their_mean_span": "0.11 eV, or 24% of the shifts' mean size"}, "clean_face's_top_atoms'_binding_energies_in_r²SCAN_eV": ["Al bonded to 5 O, 1.4 Å deep: 79.40", "Al bonded to 5 O, 3.2 Å deep: 79.84", "Al bonded to 6 O, 2.8 Å deep: 79.67", "Al bonded to 4 O, 3.0 Å deep: 79.31"], "structure": {"about": "In Å, with z along the outward normal. The atoms with lines are numbered, and the rest of the species and the slab's nearest atoms follow.", "cell_ang": [[10.363, 0.0, 0.0], [-0.074, 10.699, 0.0], [0.0, 0.0, 26.0]], "atoms": ["Si1 0.00 0.00 0.00", "N2 -1.09 -0.53 -1.39", "C3 -2.39 0.20 -1.27", "C4 -0.25 1.82 0.26", "Al5 -0.39 -0.36 -3.37", "C 1.75 -0.53 -0.30", "H 2.22 0.02 -1.11", "H 2.31 -0.37 0.63", "H 1.80 -1.59 -0.54", "H 0.58 2.21 0.87", "H -1.17 2.01 0.81", "H -0.28 2.40 -0.66", "C -0.60 -0.85 1.56", "H -1.66 -0.73 1.75", "H -0.07 -0.39 2.40", "H -0.36 -1.92 1.58", "C -1.39 -1.97 -1.16", "H -0.46 -2.53 -1.04", "H -1.96 -2.35 -2.01", "H -1.99 -2.10 -0.25", "H -2.28 1.24 -1.57", "H -2.78 0.15 -0.25", "H -3.13 -0.27 -1.92", "O 0.70 -1.82 -3.49", "O 0.97 0.85 -2.97", "O -1.91 -1.27 -4.00", "O -1.46 1.18 -4.02", "H -1.14 -4.23 -2.33", "O 0.78 3.49 -2.22", "H 1.17 3.88 -1.44", "H 3.02 -3.18 -1.59", "H 0.77 1.72 -2.58", "O 2.16 -3.59 -1.64", "O 0.69 0.01 -5.41", "O -0.28 -4.50 -2.63", "O -4.44 0.60 -4.06", "Al -2.79 0.17 -4.60", "Al 1.25 -3.49 -3.11", "Al 1.62 -1.58 -5.11", "Al 2.01 1.04 -4.50", "H -5.19 1.98 -1.64", "O -4.89 2.66 -2.24", "O -2.81 -4.04 -4.42", "Al -1.87 -2.60 -5.17", "Al -0.86 2.47 -5.04", "H 3.14 2.59 -3.00", "O 2.96 -0.47 -4.39"]}, "run_times": ["the ground state of a slab in VASP, in PBEsol and then r²SCAN and then HSE06, with its answer to a field (133 atoms): 1,066 s on 16 vCPUs (AMD EPYC).", "a core hole of a slab in VASP, in PBEsol and then r²SCAN and then HSE06, 5 runs (133 atoms): 336 to 721 s each on 16 vCPUs (AMD EPYC, Intel Xeon)."]}